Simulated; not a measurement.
{"formula": "V3SiC", "space_group": "Cmcm", "property": "pair of antisites", "of": {"defect": "Si and V on each other's sites", "charge": 0}, "method": {"name": "r²SCAN supercell, relaxed in a fixed cell", "program": "dft", "known_error": "It wasn't checked against measurement; in our tests larger cells changed it by up to 0.52 eV, and may change it by more where the two atoms aren't neighbours or leave their sites."}, "notes": ["Two nearby atoms of unlike elements, from among Si and V, were exchanged in a supercell of 80 atoms that repeats every 9.9 Å, and all atoms were relaxed in the fixed cell.", "An element's sites are numbered in the order in which the structure lists them."], "caution": "The crystal's structure or ground state is in some doubt; see the notes after the results.", "values": {"energy_to_exchange_two_nearby_atoms_eV": 4.49}, "structure": {"cell": {"a": 3.046, "b": 9.691, "c": 7.759}, "sites": [["V", "4c", 0, 0.0475, 0.25], ["V", "8f", 0, 0.3656, 0.0499], ["Si", "4c", 0, 0.7464, 0.25], ["C", "4a", 0, 0, 0]], "relaxed_in": "r²SCAN", "starting_structure": "a calculated one, made by putting other elements into a structure from the Materials Project or the Crystallography Open Database and relaxing it with the learned potential PET-OMat"}, "ground_state": {"method": "r²SCAN", "program": "dft", "energy_above_hull_meV_per_atom": 26, "magnetic_order": "none"}, "notes_on_the_results": {"notes": ["The cheapest pair is Si–V2 (2.46 Å), whose exchange takes 4.49 eV.", "The mean distance to the atoms that were nearest to each site goes from 2.49 to 2.57 Å with V on Si's site (7 V and 1 Si, which end at 2.39 to 2.74 Å) and from 2.04 to 1.95 Å with Si on V2's site (2 C). The distances that shorten by 0.4 Å or more, to under 3.6 Å, are 1 Si–V from 3.05 to 2.49 Å and 1 V–V from 3.98 to 3.53 Å.", "A learned potential (PET-OMat) gave DFT its first guesses, and found no other low minimum by pushing the atoms around this pair, leaving aside any in which it goes back. Also relaxed: Si–V1 (2.46 Å), 0.01 eV higher; Si–V2 (2.57 Å), 0.05 eV higher.", "The remaining notes are on the crystal's structure and ground state.", "The crystal lies 26 meV per atom above another structure of this formula, one built by analogy with a form of Ce₃SiC, in space group Pnma."]}, "run_times": {"this_property": ["The learned potential PET-OMat, relaxations of a supercell with an antisite pair (80 atoms, 3 defect positions): 35 s on 16 vCPUs (AMD EPYC).", "r²SCAN relaxation in a fixed cell, 4 runs (80 atoms, 3×3×3 k-mesh): from 51 s to 2.7 min (both of those: 6 steps) on 16 vCPUs, summing to 7.1 min.", "r²SCAN single point, 6 runs (80 atoms): from 1.8 min (3×3×3 k-mesh, spin-polarised) to 6.6 min (189 k-points) on 16 vCPUs, summing to 27 min.", "r²SCAN single point, 4 runs: from 14 s (10 atoms, 216 k-points) to 7.5 min (80 atoms, 3×3×3 k-mesh, spin-polarised) on 4 vCPUs, summing to 17 min.", "r²SCAN single point (80 atoms, 189 k-points): 11 s on one H100 GPU.", "Together these used 10 vCPU-hours and 11 s of an H100.", "Its runs, timed or not, include those on the perfect crystal."]}}